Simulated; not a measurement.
{"formula": "Sr2Bi2O5", "space_group": "P2_1/m", "property": "point defect", "of": {"defect": "Li on Sr's site", "site": ["Sr", "2e", 0.1058, 0.25, 0.1495]}, "method": {"name": "DD-RSH-CAM supercell at one k-point, with the atoms held where r²SCAN left them after a search in PBEsol, and corrected for its size", "program": "VASP 6.6.1, with our DFT code for the band gap and the permittivities, and pydefect 0.10.1 for the correction", "known_error": "Four deep acceptors' levels were 0.4 to 1.2 eV deeper than measured."}, "notes": ["Charges from +1 to −1 were calculated, in a supercell of 54 atoms whose images lie 9.7 Å apart. There, at one mean-value k-point, away from Γ, VASP relaxed eleven defect structures with PBEsol, and then, with r²SCAN, the best at each charge that the defect held. A relaxation stops, often at its first step in the second functional, once it is predicted to gain under 4 meV more in the first or 8 meV in the second, and that gain is counted. One that runs out of steps may have up to 50 meV left. The size correction (after Kumagai and Oba) uses a static permittivity of 8.6 to 10.5 by axis. Of two sites it is on the one that is lowest at a charge of −1, by 0.20 eV in PBEsol. Its other charges were started only there, and on another site its levels may differ.", "VASP then ran DD-RSH-CAM on four of the defect's structures and on the perfect cell, with the atoms held. Those are the states that were stable in r²SCAN or might become so, and the hybrid hasn't tested any other charge. The valence-band top is the perfect cell's highest level, moved by r²SCAN's step from its k-point to the true top, and the gap of 4.1 eV is DD-RSH-CAM's by our DFT code. These values leave out spin–orbit coupling, which narrows the ground state's gap by 0.06 eV. DD-RSH-CAM's share of exact exchange falls from 100% at short range to 24% at long range, which is the inverse of the crystal's electronic permittivity, and is half way between at 0.4 Å.", "Only the nearest neighbours are listed, so longer bonds may be left out.", "In our tests on nine oxides of Zn, Cd or main-group metals, DD-RSH-CAM's gap was always wider than the measured one, by 0.7 eV on average. So this gap may be too wide, and levels may lie nearer one edge or both than is given."], "caution": "Some of these results are doubtful; see the notes after them.", "structure": {"cell": {"a": 7.433, "b": 6.186, "c": 7.666, "beta": 104.49}, "sites": [["Sr", "2e", 0.1058, 0.25, 0.1495], ["Sr", "2e", 0.1325, 0.25, 0.6579], ["Bi", "2e", 0.617, 0.25, 0.0364], ["Bi", "2e", 0.6333, 0.25, 0.5256], ["O", "2e", 0.5162, 0.25, 0.7518], ["O", "4f", 0.1719, 0.5106, 0.4091], ["O", "4f", 0.1865, 0.5106, 0.9276]], "relaxed_in": "r²SCAN", "starting_structure": "a calculated one from the Materials Project"}, "values": {"host_band_gap_eV": 4.07, "stable_charges": [0, -1], "further_charges_may_be_stable": true, "transition_levels": [{"charges": "0/-1", "above_valence_band_eV": 1.7, "below_conduction_band_eV": 2.37}]}, "ground_state": {"method": "r²SCAN", "program": "our DFT code", "energy_above_hull_meV_per_atom": 0, "magnetic_order": "none"}, "notes_on_the_results": {"notes": ["As the Fermi level rises through the gap, the defect's charge goes from 0 to −1. (0/−1) lies 1.70 eV above the valence-band top and 2.37 eV below the conduction-band bottom. No positive state was found to be stable in the gap (but no starting structure put a second hole into the first one's distortion).", "Counting from the valence-band top, the study from r²SCAN's energies, in HSE06's gap of 3.2 eV, has (0/−1) at 1.30 eV. That puts (0/−1) 1.92 eV below HSE06's conduction-band bottom. That study's energy at a charge of 0 isn't plain r²SCAN's, whose self-interaction tends to spread a carrier. The trapped hole's energy is taken from its orbital, as calculated in the same structure without that carrier.", "At a charge of −1, it has 4 O at 2.23 to 2.33 Å, where Sr had 6 O at 2.51 to 2.57 Å (of which 2 O are now 3.15 to 3.19 Å away), and lies 0.5 Å off the site. At a charge of 0, with one unpaired electron and 78% of the atoms' spin on two O, it has 3 O at 1.94 to 2.18 Å, where Sr had 6 O at 2.51 to 2.57 Å (of which 3 O are now 2.90 to 3.64 Å away), and lies 0.6 Å off the site, and one O atom has moved 0.9 Å away from the defect's site.", "At a charge of +1, DD-RSH-CAM leaves a force of 1.9 eV/Å, net of any in the perfect cell, on an atom of a localised state that misses being stable by 0.16 eV, so that state might gain up to some tenths of an eV by relaxing. With self-interaction taken out, the study in r²SCAN traps a hole 1.30 eV from the valence-band top, at a charge of 0. Methods can differ by half an eV or more on such a carrier, even on one structure.", "The remaining notes are on the crystal's structure and ground state.", "Without spin–orbit coupling, a wide gap in r²SCAN of an oxide of Bi is typically within about 10% of the measured edge of absorption."]}, "run_times": {"this_property": ["Our DFT code, r²SCAN DFPT permittivity and Born charges with their ground state (18 atoms, 48 k-points, further k-points of its own for the field's response): 42 s on 16 vCPUs (AMD EPYC).", "Our DFT code, RPA@r²SCAN dielectric matrix at one q-point with its ground state (18 atoms, 2 k-points, 1,424 empty bands, 150 eV screening cutoff): 42 s on 16 vCPUs (AMD EPYC).", "Our DFT code, DD-RSH-CAM single point (18 atoms, 24 k-points): 1.8 min on 16 vCPUs (AMD EPYC).", "Our DFT code, DD-RSH-CAM's screened stand-in single point with band energies (18 atoms, 24 k-points, bands at 3 k-points): 2.1 min on 16 vCPUs (AMD EPYC).", "Our DFT code, r²SCAN single point (18 atoms, 24 k-points): 19 s on 4 vCPUs (Intel Xeon Platinum 8259CL).", "Our DFT code, HSE06 single point with band energies (18 atoms, 24 k-points, bands at 3 k-points): 1.8 min on 16 vCPUs (AMD EPYC).", "Our DFT code, r²SCAN single point with band energies (18 atoms, 75 k-points, bands at 4 k-points): 19 s on 4 vCPUs (AMD EPYC).", "Our DFT code, r²SCAN DFPT Γ-point phonons, permittivity and Born charges with their ground state (18 atoms, 48 k-points, further k-points of its own for the field's response): 92 s on 16 vCPUs (AMD EPYC).", "pydefect, finite-size charge corrections, 22 runs: 2 to 4 s each on 4 vCPUs, summing to 54 s.", "Its runs, timed or not, include those on the perfect crystal, and the semilocal search for the defect's structures."]}}